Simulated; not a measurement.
{"formula": "NaLiCa2F6", "space_group": "R3", "property": "band gap", "method": {"name": "HSE06, without phonons or spin–orbit coupling, but for the values that name the coupling", "program": "dft"}, "structure": {"cell": {"a": 5.587, "c": 14.753}, "sites": [["Na", "3a", 0, 0, 0], ["Li", "3a", 0, 0, 0.4963], ["Ca", "3a", 0, 0, 0.2862], ["Ca", "3a", 0, 0, 0.7891], ["F", "9b", -0.0069, 0.7107, 0.3962], ["F", "9b", 0.0403, 0.3428, 0.5581]], "relaxed_in": "r²SCAN", "starting_structure": "a calculated one from the Alexandria database"}, "values": {"band_gap_eV": 9.19, "gap_type": "direct", "valence_top_at": "Γ", "conduction_bottom_at": "Γ", "least_direct_gap_eV": 9.19, "band_gap_with_spin_orbit_eV": 9.18}, "ground_state": {"method": "r²SCAN", "program": "dft", "energy_above_hull_meV_per_atom": 82, "band_gap_eV": 7.82, "magnetic_order": "none"}, "notes_on_the_results": {"notes": ["The gap with spin–orbit coupling is HSE06's, less the 0.01 eV that the coupling takes from the gap in r²SCAN on this structure."], "on_the_method": {"known_error": "In our tests on 19 halides to which it gave over 6 eV, HSE06 was 2 eV narrower than the measured gap on average."}}, "run_times": {"this_property": ["HSE06 single point with band energies (10 atoms, 50 k-points, bands at 2 k-points): 10 s on 16 vCPUs (AMD EPYC).", "r²SCAN+SOC single point with band energies (10 atoms, 4×4×4 k-mesh, with a search for the band edges over many further k-points): 17 s on 16 vCPUs (Intel Xeon).", "Together these used 7.2 vCPU-minutes.", "Of these, the runs added for a study of the band edges with spin–orbit coupling (methods run: r²SCAN+SOC) used 4.5 vCPU-minutes.", "A calculation may also rest on runs that weren't added for it."]}}